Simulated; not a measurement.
{"formula": "RbBiBe2Cl8", "space_group": "R-3", "property": "Bader charges", "method": {"name": "r²SCAN+rVV10, with Bader's analysis of the density", "program": "our DFT code", "known_error": "In our tests on over 100 crystals, our DFT code's and VASP's mean charges of an element differed by 0.01 e in the median, and by about 0.3 e at most, in perchlorates, where our DFT code's match a calculation with all the electrons."}, "notes": ["Sites are numbered by element in the order of the structure's list, and are given only where an element's atoms differ by 0.05 e or more.", "A Bader charge is not an oxidation state: in a salt it's usually smaller, and in an alloy it also counts how the atoms share the space.", "Our own script averages the atoms' charges, and gives any maximum of the density on a bond between two like atoms of a non-metal or metalloid to those atoms.", "The values leave out spin–orbit coupling.", "The remaining notes are on the crystal's structure and ground state.", "Without spin–orbit coupling, the gap in r²SCAN+rVV10 of a compound of Pb, Bi or Po can be far wider than the real one, as it is in PbTe and Bi₂Te₃.", "With spin–orbit coupling a gap in r²SCAN+rVV10 is usually too narrow, so it needn't be nearer the real one than the gap without."], "values": {"mean_charges_e": {"Rb": 0.89, "Bi": 1.8, "Be": 1.72, "Cl": -0.77}, "charges_of_unlike_sites_e": {"Cl1": -0.85, "Cl2": -0.74}, "mean_basin_volumes_Å3": {"Rb": 27.9, "Bi": 20.3, "Be": 1.8, "Cl": 30.4}}, "structure": {"cell": {"a": 6.155, "c": 26.958}, "sites": [["Rb", "3a", 0, 0, 0], ["Bi", "3b", 0, 0, 0.5], ["Be", "6c", 0, 0, 0.2532], ["Cl", "6c", 0, 0, 0.3248], ["Cl", "18f", 0.0209, 0.3238, 0.774]], "relaxed_in": "r²SCAN+rVV10", "starting_structure": "a calculated one from the Alexandria database"}, "ground_state": {"method": "r²SCAN+rVV10", "program": "our DFT code", "energy_above_hull_meV_per_atom": 25, "magnetic_order": "none"}, "run_times": {"this_property": ["Our DFT code, r²SCAN+rVV10 single point with Bader charges (12 atoms, 196 k-points): 16 s on 16 vCPUs (Intel Xeon)."]}}